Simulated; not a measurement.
{"formula": "Cs4Rb2ZnCoO5", "space_group": "Cm", "property": "relaxed structure and formation energy", "method": {"name": "r²SCAN+U (U = 2.3 eV on Co)", "program": "dft", "known_error": "On oxides and halides with a U in our tests, it missed measured formation enthalpies by 0.03 eV per atom and volumes by 1% on average. Its competing phases and elements may have used any of our builds. Put on one zero, their energies agreed within 0.13 meV per atom in nine of ten, but about one magnetic run in fifty ended in another state."}, "notes": ["A learned potential took the relaxation's first steps, and DFT finished it. No distortion of lower symmetry was looked for, except any that an order of spins or orbitals brings, so the crystal may be unstable against one.", "The hull is built from a list of measured and predicted phases of these elements, in the same method. Most of those were relaxed by a learned potential and then loosely by DFT, which in a few left the potential's cell as it was.", "The energies of the metals with a U, and of O₂, F₂ and Cl₂, each have a shift that is fitted to measured formation enthalpies.", "A label such as Cs1 counts that element's sites, in the structure's order.", "Our list of phases has no other structure of this formula, so none was compared.", "Its gap is called direct or indirect in the zone of the magnetic cell, which is twice as large as the crystal's primitive cell and folds its bands.", "In our tests on oxides, the gap in r²SCAN with a U missed measured ones by 0.5 eV on average, and was about as often too wide as too narrow.", "r²SCAN+U can choose the wrong magnetic order, or give one to a crystal that really has none."], "caution": "Some of these results are doubtful; see the notes after them.", "values": {"formation_energy_eV_per_atom": -1.372, "energy_above_hull_meV_per_atom": 0, "band_gap_eV": 1.99, "gap_is_direct": true, "least_direct_gap_eV": 1.99, "density_g_per_cm3": 4.8, "volume_Å3_per_atom": 24.13, "magnetic_order": "antiferromagnetic", "kind_of_order_is_decided_in_this_method": false, "net_moment_μB_per_formula_unit": 0.0, "dimensions_of_bonding": 3, "is_polar": true, "nearest_neighbours_Å": {"Co–O": 1.82, "Zn–O": 1.88, "Rb–O": 2.74, "Cs–O": 2.92}, "neighbours": {"Cs1": "5 O (2 at 3.17, 2 at 3.25 and 1 at 3.46 Å) and 1 Co at 3.40 Å", "Cs2": "5 O (2 at 3.12, 1 at 3.31 and 2 at 3.34 Å)", "Cs3": "5 O at 2.92 to 3.11 Å", "Rb": "4 O (1 at 2.74, 1 at 2.77 and 2 at 2.86 Å) [RbO₄, with angles of 98 to 135°]", "Zn": "3 O (2 at 1.88 and 1 at 1.92 Å) [ZnO₃ trigonal plane]", "Co": "3 O (2 at 1.82 and 1 at 1.96 Å) [CoO₃ trigonal plane]", "O1": "1 Zn at 1.92 Å, 1 Co at 1.96 Å (Zn–O–Co 177°) and 4 Cs (2 at 2.92, 1 at 3.31 and 1 at 3.46 Å)", "O2": "1 Co at 1.82 Å, 2 Rb at 2.77 and 2.86 Å and 4 Cs at 3.06 to 3.34 Å", "O3": "1 Zn at 1.88 Å, 2 Rb at 2.74 and 2.86 Å and 4 Cs at 3.06 to 3.25 Å"}, "shortest_distances_of_other_pairs_Å": {"Cs–Zn": 3.43, "Cs–Rb": 3.54, "Cs–Cs": 3.62, "Rb–Rb": 3.68, "Rb–Co": 3.78, "Rb–Zn": 3.78, "Zn–Co": 3.87}, "lowest_mixture_of_other_formulas": [{"formula": "Cs2Rb4Zn2O5", "space_group": "C2/m", "share_of_atoms": 0.5, "formation_energy_eV_per_atom": -1.436, "structure_is_from": "OQMD"}, {"formula": "Cs4CoO3", "space_group": "P-1", "share_of_atoms": 0.308, "formation_energy_eV_per_atom": -1.293, "structure_is_by_analogy": true}, {"formula": "Cs2CoO2", "space_group": "P2_1/c", "share_of_atoms": 0.192, "formation_energy_eV_per_atom": -1.33, "structure_is_by_analogy": true}], "energy_above_that_mixture_meV_per_atom": 0}, "structure": {"cell": {"a": 7.215, "b": 12.256, "c": 7.108, "beta": 93.32}, "sites": [["Cs", "2a", 0, 0, 0], ["Cs", "2a", 0.3246, 0, 0.6215], ["Cs", "4b", 0.1676, 0.262, 0.3183], ["Rb", "4b", 0.1647, 0.2788, 0.8156], ["Zn", "2a", 0.8559, 0, 0.5098], ["Co", "2a", 0.4638, 0, 0.1144], ["O", "2a", 0.6566, 0, 0.3194], ["O", "4b", 0.3785, 0.1326, 0.0313], ["O", "4b", 0.455, 0.3673, 0.6039]], "relaxed_in": "r²SCAN+U (U = 2.3 eV on Co)", "before_relaxation": {"source": "a calculated one from the Open Quantum Materials Database", "space_group": "Cm", "cell": {"a": 7.298, "b": 12.173, "c": 7.156, "beta": 94.91}, "sites": [["Cs", "2a", 0, 0, 0], ["Cs", "2a", 0.3092, 0, 0.6281], ["Cs", "4b", 0.154, 0.2605, 0.3233], ["Rb", "4b", 0.1529, 0.284, 0.8188], ["Zn", "2a", 0.8383, 0, 0.5187], ["Co", "2a", 0.4475, 0, 0.1258], ["O", "2a", 0.6099, 0, 0.358], ["O", "4b", 0.3683, 0.1334, 0.0344], ["O", "4b", 0.4445, 0.3647, 0.6076]]}}, "notes_on_the_results": {"notes": ["The crystal's relaxation moved far from the starting structure.", "Through its 3 O, Zn shares a corner with 1 Co. Through its 3 O, Co shares a corner with 1 Zn. That count leaves out Cs and Rb.", "The formation energy is relative to bcc Cs, bcc Rb, hcp Zn, Co's fitted energy and O₂'s fitted energy.", "The magnetic order is undecided, since the lowest states are too close to rank with confidence. The spins lie 7.1 Å or more apart and hardly couple, so they would be paramagnetic at all but the lowest temperatures.", "The gap depends on the order: in r²SCAN+U and on the same k-points, another state, with a net moment of 3.0 μB per formula unit, has a gap that is 0.08 eV narrower.", "Occupations of the d shells' natural orbitals, out of 1 for each spin, with U = 2.3 eV on Co: Co, majority 1.00 × 2, 0.99 × 2, 0.95 and minority 0.99, 0.87, 0.24, 0.17, 0.10.", "The electrons with a U may settle in several states, and this is the lowest that a search found in this cell."]}, "run_times": {"relaxation_and_ground_state": ["The learned potential PET-OMat, first guess at the structure, which DFT may not use (13 atoms): 11 s on 4 vCPUs (AMD EPYC).", "r²SCAN+U single point, 13 runs: from 17 s (13 atoms, 3×3×3 k-mesh, light settings) to 59 s (13 atoms, 32 k-points, spin-polarised) on 4 vCPUs (Intel Xeon), summing to 7.3 min.", "r²SCAN+U single point, 7 runs (spin-polarised): from 7 s (26 atoms, 12 k-points, light settings) to 2.6 min (26 atoms, 64 k-points) on 16 vCPUs, summing to 4.3 min.", "r²SCAN+U search for the lowest filling of the orbitals, 2 runs (spin-polarised, light settings): 58 s (13 atoms, 8 k-points) and 72 s (26 atoms, 4 k-points) on 4 vCPUs (Intel Xeon).", "r²SCAN+U relaxation (13 atoms, 32 k-points, spin-polarised, 7 steps): 28 s on 16 vCPUs (Intel Xeon).", "r²SCAN+U single point with band energies, 2 runs (26 atoms, 64 k-points, spin-polarised): 1.9 min (bands at 37 k-points) and 3.7 min (bands at 76 k-points) on 16 vCPUs (Intel Xeon).", "Together these used 3.4 vCPU-hours."]}}